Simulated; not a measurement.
{"formula": "ThNiSn", "space_group": "F-43m", "property": "second-order optical susceptibility", "method": {"name": "r²SCAN perturbation theory to third order, for the electrons at low frequency with the ions held", "program": "The DFT code, with our own scripts for the figures over directions", "known_error": "The error of these figures isn't known, since our tests against measurement counted no such run."}, "notes": ["The response has local fields but no excitons, and keeps r²SCAN's own gap, which is about 0.6 eV on its k-mesh, though a mesh can miss the band edges.", "A direction in square brackets is a lattice vector's.", "If spin–orbit coupling, which this response leaves out, makes the real gap narrower than r²SCAN's is without it, the electrons' response is probably larger, and if it closes or inverts the gap these values don't hold.", "The remaining notes are on the crystal's structure and ground state.", "The ground state's two gaps alone don't show whether spin–orbit coupling has inverted the bands.", "In an intermetallic compound, boride, carbide or silicide of a transition metal, the gap in r²SCAN can be too wide as well as too narrow.", "With spin–orbit coupling a gap in r²SCAN is usually too narrow, unless the bands are inverted, so it needn't be nearer the real one than the gap without."], "caution": "Some of these results are doubtful; see the notes after them.", "values": {"powder_d_pm_per_V": null, "largest_d_with_pump_and_harmonic_polarised_alike_pm_per_V": null}, "structure": {"cell": {"a": 6.561}, "sites": [["Th", "4a", 0, 0, 0], ["Ni", "4c", 0.25, 0.25, 0.25], ["Sn", "4b", 0.5, 0.5, 0.5]], "relaxed_in": "r²SCAN", "starting_structure": "a measured one from the Crystallography Open Database"}, "ground_state": {"method": "r²SCAN", "program": "dft", "energy_above_hull_meV_per_atom": 0, "magnetic_order": "none"}, "notes_on_the_results": {"notes": ["This run failed a check, so its figures are only in these notes, as calculated, and aren't given as values. In r²SCAN the least direct gap is only 0.53 eV, under our limit of 0.7 eV, below which a response of third order depends strongly on the gap, and may not be converged.", "d = χ⁽²⁾/2 in pm/V, with x, y and z along a, b and c: d₁₄ = −1093, and symmetry gives the rest.", "Kurtz and Perry's root mean square over orientations, as for a powder, is 924 pm/V. With the pump and its harmonic polarised alike, d reaches 1262 pm/V, along [111].", "The electrons' refractive index at low frequency is 5.058. Miller's ratio, the powder's d over the cube of the mean susceptibility of 24.6, is 0.062 pm/V. The run bounds its own numerical error at 0.47 pm/V in an entry of d.", "The remaining notes are on the crystal's structure and ground state.", "Learned potentials relaxed some other structures of this formula and put them higher, and DFT didn't calculate them, so one may still be lower."]}, "run_times": {"this_property": ["r²SCAN DFPT Raman tensors and χ⁽²⁾ with their ground state (3 atoms, 5×5×5 k-mesh, 12×12×12 k-mesh for the density and further k-points of its own for the field's response): 95 s on 16 vCPUs (AMD EPYC)."]}}